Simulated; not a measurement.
{"formula": "Y8P3Te4S", "space_group": "R-3m", "property": "surface energy and work function", "of": {"face": "(0 1 -1 2)", "terminations": ["2 Y, with PTe2S at 0.17 Å beneath it as cut", "2 Y, with P2Te2 at 0.15 Å beneath it as cut"]}, "method": {"name": "r²SCAN+rVV10 on a slab", "program": "dft", "known_error": "In our r²SCAN tests, work functions were 0.2 eV too low on average and up to 0.7 (37 faces of 16 crystals), and five elements' mean surface energies within 21% of measurement; compounds' are untested."}, "notes": ["The surface stress is rough: in our test on one face of a metal, it went from 0.8 to 1.9 N/m with the mesh and the thickness.", "The cut breaks 5.8 Y–Te (3.10 to 3.13 Å), 4.3 Y–P (2.77 to 2.79 Å) and 1.4 Y–S (2.81 Å) bonds per nm², for the two new faces together.", "The slab's two sides differ, so its energy and stress are their means, and any pair of numbers is in the order of the terminations.", "The slab is bare and stoichiometric. A learned potential (PET-OMat) chose its cut and starting positions, from which r²SCAN+rVV10 relaxed it, with its middle held. A reconstruction may have been missed, and no other thickness was tried.", "The values leave out spin–orbit coupling."], "values": {"mean_surface_energy_J_per_m2": 0.8, "work_function_eV": [2.83, 3.02], "mean_tensile_surface_stress_averaged_over_directions_N_per_m": 1.4, "outer_atoms_move_out_from_slab_middle_A": [{"Y": -0.22}, {"Y": -0.18}]}, "structure": {"cell": {"a": 8.191, "c": 21.029}, "sites": [["Y", "6c", 0, 0, 0.2366], ["Y", "18h", 0.1647, 0.8353, 0.097], ["P", "9d", 0.5, 0, 0.5], ["Te", "3a", 0, 0, 0], ["Te", "9e", 0.5, 0, 0], ["S", "3b", 0, 0, 0.5]], "relaxed_in": "r²SCAN+rVV10", "starting_structure": "a calculated one from the Alexandria database", "slab": {"atoms": 32, "thickness_A": 11.8, "surface_cell": {"a": 8.19, "b": 8.46, "gamma": 90.0}}}, "ground_state": {"method": "r²SCAN+rVV10", "program": "dft", "energy_above_hull_meV_per_atom": 14, "magnetic_order": "none"}, "run_times": {"this_property": ["The learned potential PET-OMat, first guess at the structure, which DFT may not use (16 atoms): 8 s on 4 vCPUs (AMD EPYC).", "The learned potential PET-OMat, screening and relaxations of candidate slabs, 3 runs (at most 112 atoms): from 30 s (1 face) to 2.9 min (13 faces) on 16 vCPUs, summing to 4.3 min.", "r²SCAN+rVV10 relaxation in a fixed cell, 4 runs (32 atoms, 25 k-points, cell with vacuum): from 28 s (4 steps) to 3.0 min (6 steps) on 16 vCPUs, summing to 5.9 min.", "r²SCAN+rVV10 single point, 7 runs: from 26 s (16 atoms, 490 k-points) to 1.7 min (32 atoms, 49 k-points, cell with vacuum) on 16 vCPUs, summing to 8.3 min.", "Together these used 5.0 vCPU-hours.", "These runs were for 4 cuts of its faces together."]}}